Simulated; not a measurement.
{"formula": "Cs2Mo2O5(HAsO4)2·H2O", "space_group": "P-1", "property": "band gap", "method": {"name": "HSE06, without phonons or spin–orbit coupling, but for the values that name the coupling", "program": "dft"}, "notes": ["Coordinates of k are in the reciprocal axes of the conventional cell."], "structure": {"cell": {"a": 7.821, "b": 9.971, "c": 11.045, "alpha": 64.28, "beta": 70.17, "gamma": 73.46}, "sites": [["Cs", "2i", 0.1759, 0.1947, 0.3319], ["Cs", "2i", 0.3005, 0.8202, 0.051], ["Mo", "2i", 0.3687, 0.1891, 0.6919], ["Mo", "2i", 0.3747, 0.7402, 0.6336], ["H", "2i", 0.0117, 0.6274, 0.3889], ["H", "2i", 0.0161, 0.1949, 0.0682], ["H", "2i", 0.0329, 0.9577, 0.8165], ["H", "2i", 0.1787, 0.498, 0.0318], ["As", "2i", 0.1933, 0.4226, 0.8653], ["As", "2i", 0.2968, 0.5421, 0.4433], ["O", "2i", 0.0176, 0.6188, 0.0778], ["O", "2i", 0.0673, 0.0999, 0.1318], ["O", "2i", 0.1145, 0.6717, 0.3822], ["O", "2i", 0.1727, 0.1108, 0.7763], ["O", "2i", 0.1937, 0.5982, 0.74], ["O", "2i", 0.2031, 0.4113, 0.595], ["O", "2i", 0.2066, 0.883, 0.5715], ["O", "2i", 0.2697, 0.4212, 0.9951], ["O", "2i", 0.3565, 0.2898, 0.8176], ["O", "2i", 0.4033, 0.773, 0.7641], ["O", "2i", 0.4088, 0.6539, 0.4585], ["O", "2i", 0.4218, 0.1794, 0.5156], ["O", "2i", 0.4201, 0.4664, 0.3243], ["O", "2i", 0.4628, 0.9481, 0.24]], "relaxed_in": "r²SCAN", "starting_structure": "a calculated one from the Materials Project"}, "values": {"band_gap_eV": 5.01, "gap_type": "direct", "valence_top_at": "zone-boundary point k = (0.5, 0, 0.5)", "conduction_bottom_at": "zone-boundary point k = (0.5, 0, 0.5)", "least_direct_gap_eV": 5.01, "band_gap_with_spin_orbit_eV": 5.0}, "ground_state": {"method": "r²SCAN", "program": "dft", "energy_above_hull_meV_per_atom": 0, "band_gap_eV": 3.84, "magnetic_order": "none"}, "notes_on_the_results": {"notes": ["The conduction bands are as low at the zone-boundary point k = (0.5, 0.5, 0.5), to within 0.01 eV.", "The gap with spin–orbit coupling is HSE06's, less the 0.01 eV that the coupling takes from the gap in r²SCAN on this structure."], "on_the_method": {"known_error": "In our tests on 35 oxides of early transition metals to which it gave over 4 eV, HSE06's gap was always wider than the measured one, mostly an edge of absorption, by 1.0 eV on average."}}, "run_times": {"this_property": ["HSE06 single point with band energies (48 atoms, 8 k-points, bands at 7 k-points): 43 s on 32 vCPUs (AMD EPYC).", "r²SCAN+SOC single point with band energies (48 atoms, 12 k-points, with a search for the band edges over many further k-points): 53 s on 16 vCPUs (AMD EPYC).", "Together these used 37 vCPU-minutes.", "Of these, the runs added for a study of the band edges with spin–orbit coupling (methods run: r²SCAN+SOC) used 14 vCPU-minutes.", "A calculation may also rest on runs that weren't added for it."]}}